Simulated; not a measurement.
{"formula": "Ca2TiSiO6", "space_group": "Fm-3m", "property": "core-level shift in X-ray photoemission", "of": {"line": "Si 2p", "reference": "silicon, in space group 227"}, "method": {"name": "r²SCAN without spin–orbit coupling, with a core electron taken out of one atom in a supercell of 80 atoms, and the valence electrons relaxed (ΔSCF). Our own script subtracts the reference crystal's result", "program": "VASP 6.6.1, with our DFT code and pydefect 0.10.1 for a charged supercell's images", "known_error": "In our tests on 16 lines of oxides with a gap, 11 shifts were 0.4 to 1.5 eV above the measured ones, by 1.1 on average, and the others, which were Ti's and those of the narrow-gap Bi₂O₂Se, were up to 0.8 below them."}, "notes": ["The hole leaves the supercell charged. The screening part includes a correction of +0.48 eV for its periodic images, with the electrons' permittivity of 4.6 that our DFT code gives in r²SCAN.", "Where Si is bonded to oxygen or fluorine, as here, its line is less sure than usual. In our tests on oxides, a second code's shifts differed from VASP's by 0.3 to 0.5 eV.", "Counted from the valence band's top, as the known error's measurements of such crystals are too, a shift tells as much of that top as of the atom's charge. Counted from the Fermi level, as most spectra are, the line would lie higher by up to that top's real distance from the conduction band. The top is r²SCAN's, whose error differs between kinds of state, so a small shift between two crystals with unlike tops may be the functional's.", "The reference is counted from its valence band's top, so the shift is higher than it would be from its Fermi level, by up to its gap. The reference's hole is corrected for its periodic images, and that is subtracted with it.", "A positive shift is a higher binding energy than the reference's. The initial-state part is from the level's depth in the ground state, and the screening part is positive where the hole is screened less well than in the reference. Satellites, vibrations and surfaces are left out.", "The level's depth is from the crystal's own cell, and the screening part from two runs of the supercell with the same settings, with the hole and without. There the hole's atom is a species of its own, and the others may have softer PAW files.", "The reference was calculated at its measured structure.", "The remaining notes are on the crystal's structure and ground state.", "The measured crystal that matches it was made under high pressure, and may be only metastable at normal pressure.", "The gap in r²SCAN is typically 20 to 30% too narrow, by our tests."], "structure": {"cell": {"a": 7.413}, "sites": [["Ca", "8c", 0.25, 0.25, 0.25], ["Ti", "4a", 0, 0, 0], ["Si", "4b", 0.5, 0.5, 0.5], ["O", "24e", 0.2605, 0, 0]], "relaxed_in": "r²SCAN", "starting_structure": "a measured one from the Crystallography Open Database"}, "values": {"binding_energy_from_the_valence_band_top_eV": 100.34, "binding_energy_shift_eV": 1.55, "initial_state_part_eV": -0.01, "screening_part_eV": 1.56, "counted_from": "the valence band's top", "reference_counted_from": "the valence band's top"}, "ground_state": {"method": "r²SCAN", "program": "our DFT code", "energy_above_hull_meV_per_atom": 82, "magnetic_order": "none"}, "run_times": {"this_property": ["Our DFT code, r²SCAN DFPT permittivity and Born charges with their ground state (10 atoms, 6×6×6 k-mesh, further k-points of its own for the field's response): 12 s on 4 vCPUs (AMD EPYC).", "pydefect, image-charge correction, 2 runs: 2 s each on 4 vCPUs (AMD EPYC).", "Our DFT code, r²SCAN DFPT permittivity and Born charges with their ground state (2 atoms, 9×9×9 k-mesh, further k-points of its own for the field's response): 3 s on 4 vCPUs (AMD EPYC).", "Its runs, timed or not, include those on its reference."]}}